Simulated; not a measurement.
{"formula": "InN", "space_group": "P6_3mc", "property": "relaxed structure and ground state", "method": {"name": "SCAN", "program": "VASP 6.6.1", "in_general": "The crystal is relaxed with density functional theory in VASP, a plane-wave PAW code, using SCAN, a meta-GGA functional, with spin. DFT starts from a learned potential's guess (PET-MAD or PET-OMat) where that lies near the starting structure, and from the starting structure too where the guess goes far. A few collinear magnetic orders are tried wherever a moment survives, and the relaxation keeps the starting symmetry unless such an order lowers it. All this is at 0 K, for perfectly ordered crystals, without zero-point energy, spin–orbit coupling, a Hubbard U or long-range dispersion forces. VASP gives the energies, forces and stresses, and our own optimiser moves the atoms and the cell, with the stress corrected for the finite cutoff."}, "values": {"volume_Å3_per_atom": 15.52, "density_g_per_cm3": 6.89, "formation_energy_eV_per_atom": -0.074, "band_gap_eV": 0.0, "magnetic_order": "none"}, "structure": {"cell": {"a": 3.541, "c": 5.718}, "sites": [["In", "2b", "1/3", "2/3", 0], ["N", "2b", "1/3", "2/3", 0.3791]], "relaxed_in": "SCAN", "starting_structure": "a measured one from the Crystallography Open Database", "before_relaxation": {"space_group": "P6_3mc", "cell": {"a": 3.533, "c": 5.693}, "sites": [["In", "2b", "1/3", "2/3", 0], ["N", "2b", "1/3", "2/3", 0.375]]}}, "measured": ["Measured at an unlisted temperature: a = 3.533 Å and c = 5.693 Å (Juza and Hahn, Zeitschrift für anorganische und allgemeine Chemie, 1938; COD 1010169). Cells that old were often given in kX units, and so may be 0.2% too short. The relaxed volume is 0.9% larger. In the measured cell, the relaxed fractional coordinates put every atom within 0.02 Å of its measured place."], "notes_on_the_results": {"notes": ["Relaxed InN: space group P6_3mc, 4 atoms in the primitive cell, 15.52 Å³ per atom, 6.89 g/cm³", "Neighbours: In has 4 N (3 at 2.16 and 1 at 2.17 Å) [InN₄ tetrahedron]. N has 4 In (3 at 2.16 and 1 at 2.17 Å). The shortest In–In distance is 3.51 Å.", "Formation energy: −0.074 eV per atom, from tetragonal In (space group I4/mmm) and N₂ molecules.", "Magnetism: no moments survive from a start with parallel spins.", "Band gap (SCAN): none, or under 0.05 eV, as the valence and conduction bands touch or nearly do. They are at most 0.03 eV apart, and the search goes no further. The density of states at the Fermi level, averaged over about 0.1 eV, is under 0.02 per eV per atom."]}, "run_times": {"this_calculation": ["VASP, SCAN single point (4 atoms, 100 k-points, spin-polarised, light settings): 90 s on 4 vCPUs (Intel Xeon).", "The learned potential PET-OMat, finite-difference Hessian to precondition DFT's relaxation, 2 runs (4 atoms): 11 s each on 4 vCPUs (AMD EPYC).", "VASP, SCAN relaxation (4 atoms, 486 k-points, 3 steps): 4.3 min on 4 vCPUs (Intel Xeon).", "VASP, SCAN relaxation (4 atoms, 2,250 k-points, 3 steps): 7.3 min on 16 vCPUs (Intel Xeon).", "VASP, SCAN single point with band energies (4 atoms, 847 k-points, bands at 620 k-points): 13 min on 4 vCPUs (Intel Xeon).", "Together these used 3.2 vCPU-hours."]}}